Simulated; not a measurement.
{"material": "amorphous SiO₂/largely crystalline HfO₂ with an oxide layer of 50% Lu and 50% Y", "family": "dipole layers between amorphous silica and largely crystalline hafnia", "design": {"dopant": "Lu", "codopant": "Y", "share": 50}, "added_cations_1e14_per_cm2": {"Lu": 3.63, "Y": 3.63}, "method": "Learned potentials made this structure. NEP89 quenched the two films, and PET-MAD relaxed them, and then, with every mass set to 25 u, melted the middle of the stack at 5000 K, held it at 3200 K for 4.5 ps, cooled it to 1400 K in 9 ps and then to 100 K, and relaxed it. r²SCAN at 500 eV (PAW, Γ point, dipole correction) then relaxed it for up to 12 steps, towards 0.12 eV/Å. Atoms tagged 0 stayed where the potentials put them, and those tagged 2 moved as one body. The undoped stacks' and crystalline oxides' values were calculated beforehand in the DFT code, with the same PAW files. A threshold shift is the vacuum step of a blank, which is the same stack with a layer of HfO₂, less this stack's.", "check_against_measurements": "This method missed its check: for six elements, differences between mean shifts were 0.32 V off, where 0.25 was allowed and predicting no change gives 0.44. That supports a large change's direction, and not its size. The other quantities are unchecked. No measured shift was compared for Lu. Measured with Y alone, in other stacks: −0.14 V for 0.1 nm of its oxide, and −0.22 V for 0.7 nm (Zheng et al., IEEE Transactions on Electron Devices, 2022).", "limits": "There is no silicon channel, gate metal or fixed charge, and the layer was put at the interface by hand. The potentials have no explicit long-range electrostatics. PET-MAD's energies favour large dipoles more than r²SCAN's do, so it probably exaggerates differences between layers. The slab's free faces can set its gap. The melt's height is fixed by an assumed volume for each oxide, which the added thickness mostly repeats.", "note": "This is one small glass. Its step scatters from glass to glass by 0.6 to 1.2 V, depending on the layer, so only the mean of many is a prediction. A state's shares are as the DFT code divides it among the atoms, and another division would give other shares.", "zero_of_the_shifts": "The blank only adds HfO₂ to HfO₂, which should shift nothing, yet its vacuum step lies 0.26 ± 0.05 V from that of the stack with no layer, for an unknown cause. So the zero of these shifts is unsure by about that much, and those from the blank were mostly more negative than the measured ones.", "threshold_shift_of_all_cells_V": {"mean": -0.373, "standard_error": 0.077, "cells": 128, "mean_from_the_stack_with_no_layer": -0.108}, "r2SCAN": {"vacuum_step_hafnia_less_silica_eV": -0.801, "slab_gap_eV": 4.042, "highest_filled_state_shares": {"O": 0.96, "Si": 0.0, "Hf": 0.04, "Lu": 0.0, "Y": 0.0}, "lowest_empty_state_shares": {"O": 0.54, "Si": 0.01, "Hf": 0.3, "Lu": 0.02, "Y": 0.12}, "threshold_shift_V": -0.594, "largest_force_left_eV_per_angstrom": 0.142, "dopants": {"Lu": {"effective_coordination_number": 5.19, "oxygen_bond_angstrom": 2.21, "share_of_its_oxygens_on_Si": 0.28, "share_of_its_oxygens_on_Hf": 0.72}, "Y": {"effective_coordination_number": 5.2, "oxygen_bond_angstrom": 2.29, "share_of_its_oxygens_on_Si": 0.47, "share_of_its_oxygens_on_Hf": 0.71}}, "Si_O_Si_bridges": 41, "oxygens_on_one_Si": 14, "O_O_bonds": 0}, "structure_from_the_learned_potentials": {"cell_angstrom": [10.5, 10.5, 29.0], "elements": "O O Si O Si O O O O O Si Si O O O O O O O Si O O Si O O O O O Si O O O O Si O Si O Si O O Si O O O Si O O O Si O Si Si Si Si Si O O O O O O O O O Si Si Si Si O Si O Si O O O Hf O O O O O O O Hf Hf O O O O O Hf Hf O O O O O O Hf Hf O O Hf O Hf O O Hf Hf O Hf Hf O O Hf O Hf O O Hf O O O O O O Hf O Hf O O Hf O O O Hf O Hf Hf O O Hf Hf O O Lu O O O O O O Y Lu O Y O O Lu Y O Lu O Y", "tags": "11101100100001111100010011001010101110101001101101000000001100000111111121221212111222211121221111211111122112211222122221212222112211121122211211111111111111111111", "positions_angstrom": [[4.21, 3.808, 11.274], [10.16, 4.373, 9.324], [2.158, 0.551, 9.367], [2.556, 7.418, 8.602], [3.836, 0.045, 11.558], [10.456, 10.378, 11.736], [2.048, 0.667, 7.775], [3.734, 3.728, 5.842], [1.638, 9.575, 9.675], [0.396, 8.59, 7.558], [4.088, 7.032, 8.252], [5.14, 9.681, 6.723], [4.251, 5.845, 7.165], [2.618, 7.858, 19.314], [7.316, 8.085, 14.396], [9.312, 1.95, 10.436], [0.29, 7.574, 10.062], [1.924, 4.341, 12.159], [7.866, 5.01, 7.453], [4.957, 4.532, 6.526], [5.914, 10.472, 7.925], [8.326, 10.429, 9.06], [1.022, 4.642, 8.416], [4.654, 8.32, 7.462], [6.805, 1.376, 10.525], [6.344, 8.98, 10.076], [7.579, 8.41, 7.754], [7.849, 2.363, 8.192], [0.102, 1.408, 11.268], [9.134, 9.117, 5.681], [2.639, 0.492, 12.551], [1.551, 3.405, 7.504], [7.374, 4.226, 9.834], [1.189, 8.236, 8.906], [8.868, 8.164, 12.149], [9.79, 7.16, 11.271], [4.212, 8.962, 11.501], [7.139, 3.821, 8.272], [3.322, 6.351, 11.474], [9.204, 5.132, 5.31], [2.986, 4.849, 10.966], [6.347, 9.361, 5.648], [3.873, 10.435, 6.05], [2.242, 4.865, 9.488], [7.408, 8.364, 12.827], [7.524, 7.031, 5.566], [6.273, 7.377, 12.051], [0.138, 6.287, 12.321], [2.306, 0.413, 6.192], [3.644, 0.6, 10.039], [7.704, 5.474, 5.904], [7.001, 9.549, 8.748], [0.225, 5.644, 5.697], [2.143, 3.384, 5.962], [7.676, 8.526, 6.128], [5.615, 3.677, 7.743], [6.231, 4.824, 5.498], [2.024, 1.841, 5.458], [4.952, 6.895, 9.626], [1.297, 1.656, 10.172], [0.423, 7.21, 5.241], [0.58, 5.734, 7.291], [1.295, 9.807, 5.526], [1.266, 4.502, 5.133], [0.193, 8.676, 5.966], [5.328, 7.948, 10.83], [8.894, 4.74, 10.282], [8.102, 1.447, 9.527], [8.869, 4.204, 11.802], [6.609, 0.885, 12.064], [2.037, 0.084, 15.3], [6.086, 2.086, 17.279], [9.18, 6.899, 22.032], [7.153, 1.596, 16.221], [7.43, 9.652, 23.806], [5.683, 8.363, 23.426], [2.195, 0.079, 17.94], [2.185, 4.379, 21.843], [6.611, 3.255, 18.295], [3.934, 1.969, 23.865], [10.467, 2.859, 15.538], [8.627, 7.278, 17.105], [1.493, 8.395, 13.854], [9.186, 3.121, 23.431], [0.432, 0.535, 22.332], [5.688, 4.371, 21.846], [0.436, 1.969, 23.86], [4.608, 2.58, 16.742], [0.613, 0.639, 20.283], [3.811, 0.125, 20.09], [9.181, 8.364, 23.425], [10.307, 7.147, 18.304], [3.928, 9.654, 23.8], [7.432, 7.212, 23.853], [0.027, 5.839, 19.895], [9.262, 2.475, 19.421], [6.364, 5.874, 16.098], [2.512, 4.333, 14.759], [7.432, 5.78, 22.326], [0.91, 10.242, 13.506], [7.438, 0.253, 20.13], [4.091, 2.84, 19.692], [5.681, 9.919, 19.698], [9.998, 0.339, 14.785], [1.889, 9.641, 19.7], [3.929, 7.214, 23.852], [3.932, 4.409, 23.798], [4.048, 6.976, 18.426], [9.353, 0.522, 19.401], [0.428, 9.655, 23.797], [3.93, 5.782, 22.326], [0.733, 1.152, 16.432], [7.388, 5.204, 20.125], [7.436, 1.967, 23.867], [3.933, 0.535, 22.338], [0.434, 4.41, 23.794], [8.567, 5.457, 16.003], [5.686, 9.622, 21.848], [2.183, 6.902, 22.028], [5.686, 3.118, 23.433], [2.185, 1.65, 22.044], [10.326, 5.615, 15.137], [5.682, 6.896, 22.036], [9.563, 4.862, 17.647], [2.18, 9.625, 21.842], [9.184, 4.374, 21.843], [2.185, 3.121, 23.428], [5.685, 1.646, 22.051], [3.46, 1.727, 18.233], [0.35, 2.164, 12.696], [9.183, 1.65, 22.047], [7.434, 0.533, 22.339], [10.479, 8.904, 19.161], [4.366, 8.176, 16.772], [1.267, 7.057, 17.01], [2.181, 8.366, 23.422], [1.847, 2.642, 17.432], [9.121, 4.375, 19.644], [0.431, 5.784, 22.321], [7.437, 4.408, 23.801], [9.176, 9.625, 21.846], [5.551, 4.14, 19.815], [4.434, 5.189, 15.464], [0.433, 7.214, 23.848], [4.992, 0.978, 12.283], [2.162, 6.495, 13.157], [5.085, 3.956, 13.972], [4.418, 5.723, 19.972], [3.648, 6.805, 14.676], [7.076, 9.938, 12.543], [7.279, 2.006, 13.002], [5.813, 8.172, 18.848], [10.391, 4.255, 13.359], [1.293, 4.572, 16.506], [8.153, 4.158, 14.42], [3.32, 2.869, 13.108], [9.728, 0.487, 17.503], [8.685, 6.327, 10.403], [2.492, 8.44, 15.812], [6.736, 4.102, 12.59], [5.499, 0.732, 18.116], [8.567, 1.917, 14.788], [3.506, 5.372, 17.259], [6.573, 8.029, 16.421]]}, "structure_after_r2SCAN": {"cell_angstrom": [10.5, 10.5, 29.0], "elements": "O O Si O Si O O O O O Si Si O O O O O O O Si O O Si O O O O O Si O O O O Si O Si O Si O O Si O O O Si O O O Si O Si Si Si Si Si O O O O O O O O O Si Si Si Si O Si O Si O O O Hf O O O O O O O Hf Hf O O O O O Hf Hf O O O O O O Hf Hf O O Hf O Hf O O Hf Hf O Hf Hf O O Hf O Hf O O Hf O O O O O O Hf O Hf O O Hf O O O Hf O Hf Hf O O Hf Hf O O Lu O O O O O O Y Lu O Y O O Lu Y O Lu O Y", "tags": "11101100100001111100010011001010101110101001101101000000001100000111111121221212111222211121221111211111122112211222122221212222112211121122211211111111111111111111", "positions_angstrom": [[4.218, 3.843, 11.239], [10.176, 4.408, 9.355], [2.205, 0.537, 9.35], [2.556, 7.418, 8.602], [3.846, 0.049, 11.521], [10.351, 10.496, 11.553], [2.048, 0.667, 7.775], [3.734, 3.728, 5.842], [1.669, 9.567, 9.683], [0.396, 8.59, 7.558], [4.088, 7.032, 8.252], [5.14, 9.681, 6.723], [4.251, 5.845, 7.165], [2.236, 8.185, 19.086], [7.496, 7.679, 14.321], [9.344, 2.083, 10.324], [0.236, 7.586, 10.0], [1.883, 4.406, 12.02], [7.866, 5.01, 7.453], [4.957, 4.532, 6.526], [5.914, 10.472, 7.925], [8.332, 10.435, 9.037], [1.022, 4.642, 8.416], [4.654, 8.32, 7.462], [6.905, 1.286, 10.624], [6.367, 8.978, 10.092], [7.579, 8.41, 7.754], [7.849, 2.363, 8.192], [0.131, 1.516, 11.127], [9.134, 9.117, 5.681], [2.601, 0.513, 12.426], [1.551, 3.405, 7.504], [7.342, 4.208, 9.832], [1.189, 8.236, 8.906], [8.825, 8.229, 12.011], [9.723, 7.167, 11.175], [4.206, 8.96, 11.47], [7.139, 3.821, 8.272], [3.347, 6.392, 11.424], [9.204, 5.132, 5.31], [3.005, 4.893, 10.909], [6.347, 9.361, 5.648], [3.873, 10.435, 6.05], [2.281, 4.904, 9.426], [7.418, 8.262, 12.805], [7.524, 7.031, 5.566], [6.244, 7.346, 12.037], [0.068, 6.296, 12.21], [2.306, 0.413, 6.192], [3.698, 0.594, 9.991], [7.704, 5.474, 5.904], [7.001, 9.549, 8.748], [0.225, 5.644, 5.697], [2.143, 3.384, 5.962], [7.676, 8.526, 6.128], [5.615, 3.677, 7.743], [6.231, 4.824, 5.498], [2.024, 1.841, 5.458], [4.985, 6.889, 9.598], [1.344, 1.697, 10.062], [0.423, 7.21, 5.241], [0.58, 5.734, 7.291], [1.295, 9.807, 5.526], [1.266, 4.502, 5.133], [0.193, 8.676, 5.966], [5.317, 7.942, 10.812], [8.865, 4.721, 10.292], [8.114, 1.446, 9.528], [8.78, 4.205, 11.817], [6.632, 0.816, 12.164], [1.88, 0.376, 15.073], [5.684, 2.4, 17.087], [8.816, 7.235, 21.74], [6.66, 1.799, 16.012], [7.067, 9.988, 23.513], [5.319, 8.699, 23.133], [1.842, 0.4, 17.69], [1.821, 4.716, 21.55], [6.288, 3.524, 18.1], [3.57, 2.305, 23.572], [10.318, 3.127, 15.315], [8.277, 7.692, 16.943], [1.317, 8.562, 13.661], [8.823, 3.457, 23.138], [0.068, 0.872, 22.039], [5.324, 4.707, 21.553], [0.072, 2.306, 23.567], [4.226, 3.001, 16.59], [0.246, 0.995, 19.983], [3.432, 0.475, 19.817], [8.817, 8.7, 23.132], [9.955, 7.492, 18.058], [3.564, 9.99, 23.508], [7.068, 7.548, 23.56], [-0.325, 6.19, 19.646], [8.928, 2.862, 19.169], [5.945, 6.127, 16.087], [2.228, 4.528, 14.6], [7.068, 6.116, 22.033], [0.746, 10.432, 13.344], [7.08, 0.573, 19.809], [3.743, 3.218, 19.538], [5.32, 10.226, 19.44], [9.822, 0.56, 14.605], [1.498, 9.967, 19.439], [3.566, 7.55, 23.559], [3.568, 4.745, 23.505], [3.657, 7.286, 18.214], [8.988, 0.916, 19.084], [0.064, 9.991, 23.504], [3.567, 6.119, 22.033], [0.55, 1.426, 16.232], [7.021, 5.584, 19.834], [7.072, 2.303, 23.574], [3.569, 0.872, 22.045], [0.07, 4.746, 23.501], [8.313, 5.967, 15.546], [5.322, 9.958, 21.555], [1.819, 7.238, 21.735], [5.323, 3.454, 23.14], [1.821, 1.986, 21.751], [10.126, 5.878, 14.867], [5.318, 7.232, 21.743], [9.228, 5.31, 17.34], [1.816, 9.962, 21.55], [8.821, 4.711, 21.55], [1.821, 3.457, 23.136], [5.322, 1.982, 21.758], [3.108, 2.064, 18.134], [0.505, 2.215, 12.56], [8.819, 1.986, 21.754], [7.07, 0.869, 22.046], [10.1, 9.304, 18.831], [4.039, 8.556, 16.62], [0.949, 7.378, 16.792], [1.817, 8.702, 23.129], [1.51, 2.964, 17.304], [8.75, 4.761, 19.317], [0.068, 6.121, 22.028], [7.073, 4.744, 23.508], [8.812, 9.961, 21.553], [5.205, 4.519, 19.542], [4.159, 5.27, 15.395], [0.069, 7.55, 23.555], [5.008, 0.933, 12.28], [2.073, 6.626, 13.046], [4.868, 4.054, 13.9], [4.043, 6.086, 19.765], [3.472, 6.955, 14.606], [7.006, 9.854, 12.774], [7.235, 2.006, 13.062], [5.484, 8.464, 18.63], [10.377, 4.29, 13.283], [0.978, 4.892, 16.376], [7.866, 4.356, 14.386], [3.132, 2.918, 13.05], [9.328, 1.027, 17.161], [8.622, 6.312, 10.344], [2.223, 8.698, 15.613], [6.538, 4.07, 12.511], [5.059, 1.077, 17.908], [8.355, 2.144, 14.931], [3.123, 5.648, 17.125], [6.213, 8.223, 16.32]]}, "run_times": ["melt and quench of 2 cells with the learned potential PET-MAD, 64 runs (164 atoms): 2,047 to 5,212 s each on 4 vCPUs (AMD EPYC, Intel Xeon).", "r²SCAN relaxation, 128 runs (164 atoms): 135 to 1,045 s each on 16 vCPUs (AMD EPYC, Intel Xeon).", "HSE06 single point, 4 runs (164 atoms): 810 to 1,024 s each on 16 vCPUs (Intel Xeon)."]}